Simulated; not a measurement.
{"formula": "CuAlTe2", "space_group": "I-42d", "property": "relaxed structure and ground state", "method": {"name": "r²SCANh", "program": "dft", "in_general": "The crystal is relaxed with density functional theory in a plane-wave PAW code, using r²SCANh, a hybrid of r²SCAN with a tenth of exact exchange, with spin. DFT starts from a learned potential's guess (PET-MAD or PET-OMat) where that lies near the starting structure, and from the starting structure too where the guess goes far. A few collinear magnetic orders are tried wherever a moment survives, and the relaxation keeps the starting symmetry unless such an order lowers it. All this is at 0 K, for perfectly ordered crystals, without zero-point energy, spin–orbit coupling, a Hubbard U or long-range dispersion forces. Here r²SCAN relaxes each crystal first and searches its magnetic orders. r²SCANh then relaxes it again on a coarser k-mesh, and its energy is corrected to the usual mesh by the change that r²SCAN shows between the two. That leaves an error of about 2 meV per atom in an insulator, and up to 20 in a metal. Where both functionals give a crystal no moments and a gap of over 0.15 eV, and r²SCAN shows that the coarser mesh displaces its structure, that is corrected in the same way.", "caveats": ["Spin–orbit coupling, which is left out, may narrow this gap. In our tests on 257 tellurides, pooled over methods from PBE and r²SCAN to hybrids and G₀W₀, it took 0.2 eV off the gap in the median, and up to 0.6."]}, "structure": {"cell": {"a": 6.048, "c": 11.97}, "sites": [["Cu", "4a", 0, 0, 0], ["Al", "4b", 0, 0, 0.5], ["Te", "8d", 0.244, 0.25, 0.125]], "relaxed_in": "r²SCANh", "starting_structure": "a calculated one from the Materials Project", "before_relaxation": {"space_group": "I-42d", "cell": {"a": 6.035, "c": 12.012}, "sites": [["Cu", "4a", 0, 0, 0], ["Al", "4b", 0, 0, 0.5], ["Te", "8d", 0.2416, 0.25, 0.125]]}}, "values": {"volume_Å3_per_atom": 27.36, "density_g_per_cm3": 5.25, "formation_energy_eV_per_atom": -0.49, "band_gap_eV": 2.29, "least_direct_gap_eV": 2.29, "magnetic_order": "none"}, "measured": ["Measured at an unlisted temperature: a = 5.976 Å and c = 11.804 Å (Hahn et al., Zeitschrift für anorganische und allgemeine Chemie 271, 153, 1953; COD 1542203). The relaxed volume is 3.9% larger. Only the cell is compared, since that entry's coordinates are uncertain."], "notes_on_the_results": {"notes": ["Relaxed CuAlTe₂: space group I-42d, 8 atoms in the primitive cell, 27.36 Å³ per atom, 5.25 g/cm³", "Neighbours: Cu has 4 Te at 2.59 Å [CuTe₄ tetrahedron]. Al has 4 Te at 2.63 Å [AlTe₄ tetrahedron]. Te has 2 Cu at 2.59 Å and 2 Al at 2.63 Å.", "Formation energy: −0.490 eV per atom, from fcc Cu (space group Fm-3m), fcc Al (space group Fm-3m) and trigonal Te (space group P3_121).", "Magnetism: no moments.", "r²SCAN had relaxed the crystal to 27.41 Å³ per atom.", "Band gap (r²SCANh): 2.29 eV, direct, at Γ. Spin–orbit coupling, which is left out, may narrow this gap. In our tests on 257 tellurides, pooled over methods from PBE and r²SCAN to hybrids and G₀W₀, it took 0.2 eV off the gap in the median, and up to 0.6. On this structure r²SCAN's gap is 1.69 eV, and direct."]}, "run_times": {"this_calculation": ["r²SCAN single point, 4 runs (8 atoms): from 8 s (3×3×3 k-mesh) to 14 s (200 k-points) on 4 vCPUs, summing to 45 s.", "r²SCAN relaxation (8 atoms, 75 k-points, 4 steps): 14 s on 4 vCPUs (Intel Xeon 6975P-C).", "r²SCANh relaxation (8 atoms, 3×3×3 k-mesh, 4 steps): 24 s on 16 vCPUs (AMD EPYC).", "r²SCAN single point with band energies, 2 runs (8 atoms, 75 k-points): 10 s (bands at 27 k-points) and 13 s (bands at 49 k-points) on 4 vCPUs (AMD EPYC).", "r²SCANh single point with band energies (8 atoms, 75 k-points, bands at 4 k-points): 27 s on 16 vCPUs (AMD EPYC).", "Together these used 19 vCPU-minutes."]}}